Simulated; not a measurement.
{"material": "amorphous P₀.₅Sc₀.₅O₁.₂₂N₀.₅₂ on 4H-SiC", "family": "amorphous insulators on GaN and silicon carbide", "design": {"channel": "4H-SiC", "host": "P", "guest": "Sc", "share": 0.5, "nitrogen": 0.3}, "what": "one periodic stack of amorphous P₀.₅Sc₀.₅O₁.₂₂N₀.₅₂ and 4H-SiC(0001), with two interfaces", "formula": "Sc20C120H24N24O56P20Si120", "method": "Quenched from the melt with the learned potential PET-MAD, and partly relaxed in r²SCAN with the channel's inner planes held. The barriers use this stack's line-up, HSE06 edges for the channel, and dielectric-dependent PBE0 edges for the vibrating glass. The channel is two mirrored halves, whose backs are capped with hydrogen and face each other across a gap.", "check_against_measurements": {"summary": "Barriers for holes were compared with 18 photoemission values from three groups, mostly of simple oxides on GaN. A change of insulator within one group's values was 0.63 eV off, against 1.03 eV for predicting no change, but among the metal oxides alone it was hardly better than predicting no change. Barriers for electrons failed the same check (1.6 eV off, no better than no change), and oxynitrides, the interface's own dipole and the other properties are unchecked.", "properties": {"barrier for holes": {"bar": "missed, with an error in a change of 0.63 eV, where 0.5 was allowed and predicting no change gives 1.03", "least_change_taken_as_resolved": "0.65 eV"}}, "failed": {"barrier for electrons": "an error in a change of 1.63 eV, against a bar of 0.50 and 1.60 for predicting no change"}}, "caveats": ["The hybrid's gaps of these glasses can miss those of real films by about 2 eV either way. Silica's is 9.9 eV against a measured 8.9 (Afanas'ev and Stesmans, 2000), and MgO's barriers on GaN are 2.3 eV for holes and 0.1 for electrons, against a measured 1.2 and 2.8 (Supardan and colleagues, 2019)."], "caution": "Some of these results are doubtful; see the notes after them.", "quench_ps": 13.8, "barriers_ev": {"electrons": 1.989, "holes": 0.83}, "r2scan_gap_at_one_k_point_ev": 1.844, "largest_force_left_ev_angstrom": 0.099, "structure_from_learned_potential": {"lattice_angstrom": [[9.228, 5.328, 0.0], [-9.228, 5.328, 0.0], [0.0, 0.0, 45.358]], "sites_fractional": [["Si", 0.006, 0.5091, 0.6058], ["Si", 0.172, 0.8382, 0.6034], ["Si", 0.003, 0.0084, 0.6046], ["Si", 0.1737, 0.3384, 0.6034], ["Si", 0.3377, 0.6655, 0.6054], ["Si", 0.3319, 0.168, 0.6011], ["Si", 0.5016, 0.4982, 0.604], ["Si", 0.6675, 0.8438, 0.6048], ["Si", 0.5014, 0.0051, 0.6014], ["Si", 0.6675, 0.3438, 0.6035], ["Si", 0.8447, 0.6757, 0.6048], ["Si", 0.8331, 0.1713, 0.6028], ["C", 0.1728, 0.6701, 0.5902], ["C", 0.3363, 0.0026, 0.589], ["C", 0.1663, 0.1707, 0.5892], ["C", 0.3385, 0.5021, 0.5892], ["C", 0.501, 0.8367, 0.5905], ["C", 0.5015, 0.3361, 0.589], ["C", 0.6709, 0.673, 0.594], ["C", 0.8339, 0.0042, 0.5902], ["C", 0.6682, 0.1745, 0.59], ["C", 0.8368, 0.5058, 0.5905], ["C", 0.0044, 0.8416, 0.5901], ["C", 0.0029, 0.3379, 0.5925], ["Si", 0.1678, 0.6669, 0.549], ["Si", 0.3335, 0.9995, 0.5478], ["Si", 0.1661, 0.1673, 0.5481], ["Si", 0.3341, 0.5001, 0.5483], ["Si", 0.4996, 0.8332, 0.5486], ["Si", 0.5003, 0.3341, 0.5479], ["Si", 0.6676, 0.6681, 0.5495], ["Si", 0.8333, 0.0003, 0.5485], ["Si", 0.6669, 0.1685, 0.5482], ["Si", 0.8343, 0.5014, 0.5488], ["Si", 0.0006, 0.8346, 0.5487], ["Si", 0.0007, 0.3345, 0.5492], ["C", 0.1667, 0.5, 0.5349], ["C", 0.3333, 0.8333, 0.5349], ["C", 0.1667, 1.0, 0.5349], ["C", 0.3333, 0.3333, 0.5349], ["C", 0.5, 0.6667, 0.5349], ["C", 0.5, 0.1667, 0.5349], ["C", 0.6667, 0.5, 0.5349], ["C", 0.8333, 0.8333, 0.5349], ["C", 0.6667, 1.0, 0.5349], ["C", 0.8333, 0.3333, 0.5349], ["C", 0.0, 0.6667, 0.5349], ["C", 0.0, 0.1667, 0.5349], ["Si", 0.1667, 0.5, 0.4932], ["Si", 0.3333, 0.8333, 0.4932], ["Si", 0.1667, 1.0, 0.4932], ["Si", 0.3333, 0.3333, 0.4932], ["Si", 0.5, 0.6667, 0.4932], ["Si", 0.5, 0.1667, 0.4932], ["Si", 0.6667, 0.5, 0.4932], ["Si", 0.8333, 0.8333, 0.4932], ["Si", 0.6667, 1.0, 0.4932], ["Si", 0.8333, 0.3333, 0.4932], ["Si", 0.0, 0.6667, 0.4932], ["Si", 0.0, 0.1667, 0.4932], ["C", 0.1667, 0.6667, 0.4793], ["C", 0.3333, 0.0, 0.4793], ["C", 0.1667, 0.1667, 0.4793], ["C", 0.3333, 0.5, 0.4793], ["C", 0.5, 0.8333, 0.4793], ["C", 0.5, 0.3333, 0.4793], ["C", 0.6667, 0.6667, 0.4793], ["C", 0.8333, 0.0, 0.4793], ["C", 0.6667, 0.1667, 0.4793], ["C", 0.8333, 0.5, 0.4793], ["C", 0.0, 0.8333, 0.4793], ["C", 0.0, 0.3333, 0.4793], ["Si", 0.1667, 0.6667, 0.4376], ["Si", 0.3333, 0.0, 0.4376], ["Si", 0.1667, 0.1667, 0.4376], ["Si", 0.3333, 0.5, 0.4376], ["Si", 0.5, 0.8333, 0.4376], ["Si", 0.5, 0.3333, 0.4376], ["Si", 0.6667, 0.6667, 0.4376], ["Si", 0.8333, 0.0, 0.4376], ["Si", 0.6667, 0.1667, 0.4376], ["Si", 0.8333, 0.5, 0.4376], ["Si", 0.0, 0.8333, 0.4376], ["Si", 0.0, 0.3333, 0.4376], ["C", 1.0, 0.5, 0.4239], ["C", 0.1667, 0.8333, 0.4239], ["C", 0.0, 0.0, 0.4239], ["C", 0.1667, 0.3333, 0.4239], ["C", 0.3333, 0.6667, 0.4239], ["C", 0.3333, 0.1667, 0.4239], ["C", 0.5, 0.5, 0.4239], ["C", 0.6667, 0.8333, 0.4239], ["C", 0.5, 1.0, 0.4239], ["C", 0.6667, 0.3333, 0.4239], ["C", 0.8333, 0.6667, 0.4239], ["C", 0.8333, 0.1667, 0.4239], ["Si", 1.0, 0.5, 0.3821], ["Si", 0.1667, 0.8333, 0.3821], ["Si", 0.0, 0.0, 0.3821], ["Si", 0.1667, 0.3333, 0.3821], ["Si", 0.3333, 0.6667, 0.3821], ["Si", 0.3333, 0.1667, 0.3821], ["Si", 0.5, 0.5, 0.3821], ["Si", 0.6667, 0.8333, 0.3821], ["Si", 0.5, 1.0, 0.3821], ["Si", 0.6667, 0.3333, 0.3821], ["Si", 0.8333, 0.6667, 0.3821], ["Si", 0.8333, 0.1667, 0.3821], ["C", 0.1667, 0.6667, 0.3682], ["C", 0.3333, 0.0, 0.3682], ["C", 0.1667, 0.1667, 0.3682], ["C", 0.3333, 0.5, 0.3682], ["C", 0.5, 0.8333, 0.3682], ["C", 0.5, 0.3333, 0.3682], ["C", 0.6667, 0.6667, 0.3682], ["C", 0.8333, 0.0, 0.3682], ["C", 0.6667, 0.1667, 0.3682], ["C", 0.8333, 0.5, 0.3682], ["C", 0.0, 0.8333, 0.3682], ["C", 0.0, 0.3333, 0.3682], ["H", 0.1667, 0.6667, 0.3446], ["H", 0.3333, 0.0, 0.3446], ["H", 0.1667, 0.1667, 0.3446], ["H", 0.3333, 0.5, 0.3446], ["H", 0.5, 0.8333, 0.3446], ["H", 0.5, 0.3333, 0.3446], ["H", 0.6667, 0.6667, 0.3446], ["H", 0.8333, 0.0, 0.3446], ["H", 0.6667, 0.1667, 0.3446], ["H", 0.8333, 0.5, 0.3446], ["H", 0.0, 0.8333, 0.3446], ["H", 0.0, 0.3333, 0.3446], ["Si", 0.9938, 0.4975, 0.9991], ["Si", 0.1645, 0.8319, 0.0073], ["Si", 0.9937, 0.9966, 0.001], ["Si", 0.1625, 0.3337, 0.0005], ["Si", 0.3351, 0.6628, 0.9993], ["Si", 0.333, 0.1666, 0.9989], ["Si", 0.4971, 0.4981, 0.9991], ["Si", 0.6683, 0.8376, 0.9985], ["Si", 0.4999, 0.999, 0.9996], ["Si", 0.6667, 0.3363, 0.9993], ["Si", 0.8295, 0.6626, 0.9997], ["Si", 0.8278, 0.1705, 0.0007], ["C", 0.1659, 0.6647, 0.0125], ["C", 0.3325, 0.9999, 0.0133], ["C", 0.1644, 0.1645, 0.0124], ["C", 0.3308, 0.4976, 0.0144], ["C", 0.4992, 0.8324, 0.0131], ["C", 0.4976, 0.3318, 0.0132], ["C", 0.6648, 0.6679, 0.0128], ["C", 0.8318, 0.0026, 0.014], ["C", 0.6608, 0.1665, 0.0144], ["C", 0.8319, 0.4997, 0.0145], ["C", 0.9976, 0.8319, 0.0143], ["C", 0.9975, 0.3344, 0.0144], ["Si", 0.1664, 0.6654, 0.0558], ["Si", 0.3342, 0.001, 0.0561], ["Si", 0.1666, 0.1669, 0.0552], ["Si", 0.3334, 0.4999, 0.0555], ["Si", 0.5007, 0.8331, 0.0551], ["Si", 0.4997, 0.3333, 0.0551], ["Si", 0.6658, 0.6666, 0.0548], ["Si", 0.8328, 0.0006, 0.0556], ["Si", 0.6658, 0.1668, 0.0556], ["Si", 0.8325, 0.4992, 0.0556], ["Si", 0.999, 0.8329, 0.0565], ["Si", 0.9992, 0.3336, 0.0556], ["C", 0.1667, 0.5, 0.0693], ["C", 0.3333, 0.8333, 0.0693], ["C", 0.1667, 1.0, 0.0693], ["C", 0.3333, 0.3333, 0.0693], ["C", 0.5, 0.6667, 0.0693], ["C", 0.5, 0.1667, 0.0693], ["C", 0.6667, 0.5, 0.0693], ["C", 0.8333, 0.8333, 0.0693], ["C", 0.6667, 1.0, 0.0693], ["C", 0.8333, 0.3333, 0.0693], ["C", 0.0, 0.6667, 0.0693], ["C", 0.0, 0.1667, 0.0693], ["Si", 0.1667, 0.5, 0.111], ["Si", 0.3333, 0.8333, 0.111], ["Si", 0.1667, 1.0, 0.111], ["Si", 0.3333, 0.3333, 0.111], ["Si", 0.5, 0.6667, 0.111], ["Si", 0.5, 0.1667, 0.111], ["Si", 0.6667, 0.5, 0.111], ["Si", 0.8333, 0.8333, 0.111], ["Si", 0.6667, 1.0, 0.111], ["Si", 0.8333, 0.3333, 0.111], ["Si", 0.0, 0.6667, 0.111], ["Si", 0.0, 0.1667, 0.111], ["C", 0.1667, 0.6667, 0.1249], ["C", 0.3333, 0.0, 0.1249], ["C", 0.1667, 0.1667, 0.1249], ["C", 0.3333, 0.5, 0.1249], ["C", 0.5, 0.8333, 0.1249], ["C", 0.5, 0.3333, 0.1249], ["C", 0.6667, 0.6667, 0.1249], ["C", 0.8333, 0.0, 0.1249], ["C", 0.6667, 0.1667, 0.1249], ["C", 0.8333, 0.5, 0.1249], ["C", 0.0, 0.8333, 0.1249], ["C", 0.0, 0.3333, 0.1249], ["Si", 0.1667, 0.6667, 0.1665], ["Si", 0.3333, 0.0, 0.1665], ["Si", 0.1667, 0.1667, 0.1665], ["Si", 0.3333, 0.5, 0.1665], ["Si", 0.5, 0.8333, 0.1665], ["Si", 0.5, 0.3333, 0.1665], ["Si", 0.6667, 0.6667, 0.1665], ["Si", 0.8333, 0.0, 0.1665], ["Si", 0.6667, 0.1667, 0.1665], ["Si", 0.8333, 0.5, 0.1665], ["Si", 0.0, 0.8333, 0.1665], ["Si", 0.0, 0.3333, 0.1665], ["C", 1.0, 0.5, 0.1803], ["C", 0.1667, 0.8333, 0.1803], ["C", 0.0, 0.0, 0.1803], ["C", 0.1667, 0.3333, 0.1803], ["C", 0.3333, 0.6667, 0.1803], ["C", 0.3333, 0.1667, 0.1803], ["C", 0.5, 0.5, 0.1803], ["C", 0.6667, 0.8333, 0.1803], ["C", 0.5, 1.0, 0.1803], ["C", 0.6667, 0.3333, 0.1803], ["C", 0.8333, 0.6667, 0.1803], ["C", 0.8333, 0.1667, 0.1803], ["Si", 1.0, 0.5, 0.222], ["Si", 0.1667, 0.8333, 0.222], ["Si", 0.0, 0.0, 0.222], ["Si", 0.1667, 0.3333, 0.222], ["Si", 0.3333, 0.6667, 0.222], ["Si", 0.3333, 0.1667, 0.222], ["Si", 0.5, 0.5, 0.222], ["Si", 0.6667, 0.8333, 0.222], ["Si", 0.5, 1.0, 0.222], ["Si", 0.6667, 0.3333, 0.222], ["Si", 0.8333, 0.6667, 0.222], ["Si", 0.8333, 0.1667, 0.222], ["C", 0.1667, 0.6667, 0.2359], ["C", 0.3333, 0.0, 0.2359], ["C", 0.1667, 0.1667, 0.2359], ["C", 0.3333, 0.5, 0.2359], ["C", 0.5, 0.8333, 0.2359], ["C", 0.5, 0.3333, 0.2359], ["C", 0.6667, 0.6667, 0.2359], ["C", 0.8333, 0.0, 0.2359], ["C", 0.6667, 0.1667, 0.2359], ["C", 0.8333, 0.5, 0.2359], ["C", 0.0, 0.8333, 0.2359], ["C", 0.0, 0.3333, 0.2359], ["H", 0.1667, 0.6667, 0.2595], ["H", 0.3333, 0.0, 0.2595], ["H", 0.1667, 0.1667, 0.2595], ["H", 0.3333, 0.5, 0.2595], ["H", 0.5, 0.8333, 0.2595], ["H", 0.5, 0.3333, 0.2595], ["H", 0.6667, 0.6667, 0.2595], ["H", 0.8333, 0.0, 0.2595], ["H", 0.6667, 0.1667, 0.2595], ["H", 0.8333, 0.5, 0.2595], ["H", 0.0, 0.8333, 0.2595], ["H", 0.0, 0.3333, 0.2595], ["O", 0.2803, 0.6201, 0.8594], ["Sc", 0.651, 0.0796, 0.7292], ["Sc", 0.9473, 0.3807, 0.8737], ["Sc", 0.5985, 0.2077, 0.8203], ["Sc", 0.5606, 0.3438, 0.877], ["O", 0.5203, 0.015, 0.6394], ["O", 0.6808, 0.9023, 0.7616], ["N", 0.1472, 0.4641, 0.9051], ["O", 0.8365, 0.8453, 0.9172], ["O", 0.3617, 0.366, 0.773], ["O", 0.2029, 0.3568, 0.64], ["P", 0.608, 0.7565, 0.7441], ["O", 0.4555, 0.9591, 0.747], ["O", 0.0118, 0.6888, 0.9107], ["Sc", 0.0377, 0.2444, 0.7371], ["P", 0.1627, 0.8136, 0.9025], ["P", 0.6755, 0.0353, 0.8775], ["O", 0.9011, 0.8697, 0.7126], ["O", 0.8176, 0.1864, 0.9655], ["Sc", 0.6563, 0.8968, 0.8088], ["O", 0.4676, 0.2422, 0.8404], ["N", 0.437, 0.6423, 0.9069], ["O", 0.6738, 0.5182, 0.6847], ["N", 0.8582, 0.1552, 0.8745], ["N", 0.8724, 0.5273, 0.7483], ["P", 0.0587, 0.9641, 0.7233], ["N", 0.0107, 0.5363, 0.6425], ["O", 0.3417, 0.6539, 0.9636], ["N", 0.8867, 0.0737, 0.8196], ["O", 0.0198, 0.6982, 0.687], ["N", 0.3595, 0.6426, 0.6419], ["Sc", 0.3267, 0.5005, 0.8336], ["N", 0.5112, 0.5104, 0.8562], ["P", 0.6222, 0.6029, 0.8306], ["N", 0.7911, 0.6847, 0.8468], ["N", 0.998, 0.0348, 0.6413], ["O", 0.9988, 0.1682, 0.6908], ["O", 0.6763, 0.5233, 0.9058], ["O", 0.5761, 0.796, 0.7131], ["O", 0.6656, 0.8869, 0.6419], ["P", 0.3298, 0.1314, 0.9277], ["O", 0.2472, 0.2148, 0.9173], ["Sc", 0.3268, 0.0448, 0.6683], ["P", 0.0295, 0.235, 0.813], ["P", 0.4026, 0.9537, 0.7786], ["N", 0.5589, 0.6805, 0.8117], ["O", 0.2974, 0.8684, 0.694], ["N", 0.6167, 0.9998, 0.9092], ["O", 0.9673, 0.9625, 0.965], ["Sc", 0.988, 0.3315, 0.9389], ["N", 0.1996, 0.9608, 0.9216], ["O", 0.0825, 0.9087, 0.798], ["Sc", 0.8301, 0.532, 0.9341], ["Sc", 0.3298, 0.4693, 0.9378], ["O", 0.8556, 0.2621, 0.7383], ["O", 0.678, 0.5067, 0.8103], ["O", 0.496, 0.9983, 0.9636], ["P", 0.0464, 0.0814, 0.6726], ["O", 0.9213, 0.091, 0.9287], ["O", 0.3325, 0.4788, 0.6865], ["O", 0.2621, 0.518, 0.7936], ["O", 0.6397, 0.2646, 0.7346], ["P", 0.2816, 0.6189, 0.894], ["Sc", 0.6439, 0.1754, 0.9362], ["P", 0.8109, 0.5459, 0.8331], ["Sc", 0.055, 0.0316, 0.9071], ["O", 0.2189, 0.437, 0.7398], ["N", 0.1661, 0.836, 0.641], ["O", 0.6965, 0.6807, 0.7456], ["O", 0.6758, 0.3472, 0.9636], ["O", 0.1549, 0.3375, 0.9645], ["N", 0.0964, 0.0871, 0.7465], ["O", 0.149, 0.8548, 0.8699], ["Sc", 0.8124, 0.6374, 0.7179], ["O", 0.4741, 0.2614, 0.6807], ["O", 0.2675, 0.808, 0.7839], ["N", 0.1032, 0.8416, 0.7341], ["N", 0.4831, 0.4699, 0.6429], ["O", 0.3313, 0.151, 0.9627], ["O", 0.9895, 0.4947, 0.9632], ["P", 0.5684, 0.4, 0.6641], ["O", 0.9616, 0.6323, 0.8178], ["O", 0.3196, 0.1526, 0.6358], ["N", 0.2845, 0.7674, 0.9059], ["N", 0.4797, 0.192, 0.9128], ["P", 0.327, 0.4859, 0.7667], ["N", 0.4445, 0.6397, 0.7531], ["Sc", 0.0544, 0.7231, 0.7765], ["O", 0.832, 0.3434, 0.9133], ["P", 0.7823, 0.3554, 0.7528], ["O", 0.1713, 0.2297, 0.8189], ["O", 0.8382, 0.6636, 0.9648], ["O", 0.0437, 0.3537, 0.8344], ["P", 0.8347, 0.9368, 0.9439], ["O", 0.4816, 0.4851, 0.9637], ["P", 0.8683, 0.036, 0.8544], ["Sc", 0.4753, 0.829, 0.935], ["O", 0.604, 0.0881, 0.8553], ["N", 0.1454, 0.0341, 0.6906], ["O", 0.6551, 0.3655, 0.6399], ["P", 0.0277, 0.6858, 0.6512], ["O", 0.1695, 0.6461, 0.7235], ["N", 0.684, 0.8636, 0.9604], ["O", 0.7485, 0.3035, 0.785], ["O", 0.9907, 0.0029, 0.8636], ["P", 0.6625, 0.0234, 0.6531], ["Sc", 0.3531, 0.6394, 0.7127], ["P", 0.3438, 0.4962, 0.6534], ["O", 0.5246, 0.9797, 0.8008], ["P", 0.1582, 0.7692, 0.7101], ["O", 0.0189, 0.2614, 0.7808], ["Sc", 0.0182, 0.846, 0.8382], ["Sc", 0.6441, 0.6751, 0.891], ["N", 0.7011, 0.9049, 0.8596], ["Sc", 0.2262, 0.1375, 0.7842], ["O", 0.6563, 0.0457, 0.6853], ["O", 0.8817, 0.6885, 0.6411], ["O", 0.3869, 0.088, 0.7845], ["O", 0.798, 0.1559, 0.6396], ["N", 0.7794, 0.4098, 0.8516]]}, "structure_after_r2scan": {"lattice_angstrom": [[9.228, 5.328, 0.0], [-9.228, 5.328, 0.0], [0.0, 0.0, 45.358]], "sites_fractional": [["Si", 0.0043, 0.5057, 0.6057], ["Si", 0.1707, 0.8352, 0.6037], ["Si", 0.0021, 0.0062, 0.6046], ["Si", 0.1723, 0.336, 0.6036], ["Si", 0.3368, 0.6626, 0.6056], ["Si", 0.3303, 0.165, 0.6017], ["Si", 0.5003, 0.4953, 0.6043], ["Si", 0.6664, 0.8406, 0.6049], ["Si", 0.5004, 0.0024, 0.6016], ["Si", 0.6656, 0.3403, 0.6035], ["Si", 0.8435, 0.6728, 0.6051], ["Si", 0.8319, 0.1684, 0.6032], ["C", 0.1718, 0.6676, 0.5902], ["C", 0.3353, 0.0002, 0.5892], ["C", 0.1659, 0.1691, 0.5893], ["C", 0.3373, 0.4996, 0.5892], ["C", 0.5, 0.8343, 0.5904], ["C", 0.4997, 0.3331, 0.5891], ["C", 0.6701, 0.6705, 0.5942], ["C", 0.8329, 0.0019, 0.5902], ["C", 0.6674, 0.1722, 0.5901], ["C", 0.8349, 0.5028, 0.5904], ["C", 0.0033, 0.8391, 0.5902], ["C", 0.0015, 0.335, 0.5924], ["Si", 0.1678, 0.6666, 0.5491], ["Si", 0.3333, 0.999, 0.548], ["Si", 0.1661, 0.1671, 0.5483], ["Si", 0.3339, 0.4995, 0.5484], ["Si", 0.4992, 0.8328, 0.5487], ["Si", 0.4998, 0.3335, 0.5481], ["Si", 0.6675, 0.6676, 0.5496], ["Si", 0.8332, 1.0, 0.5487], ["Si", 0.6667, 0.1682, 0.5484], ["Si", 0.8339, 0.5008, 0.549], ["Si", 0.0004, 0.8343, 0.5489], ["Si", 0.0004, 0.3338, 0.5493], ["C", 0.1667, 0.5, 0.5349], ["C", 0.3333, 0.8333, 0.5349], ["C", 0.1667, 1.0, 0.5349], ["C", 0.3333, 0.3333, 0.5349], ["C", 0.5, 0.6667, 0.5349], ["C", 0.5, 0.1667, 0.5349], ["C", 0.6667, 0.5, 0.5349], ["C", 0.8333, 0.8333, 0.5349], ["C", 0.6667, 1.0, 0.5349], ["C", 0.8333, 0.3333, 0.5349], ["C", 0.0, 0.6667, 0.5349], ["C", 0.0, 0.1667, 0.5349], ["Si", 0.1667, 0.5, 0.4932], ["Si", 0.3333, 0.8333, 0.4932], ["Si", 0.1667, 1.0, 0.4932], ["Si", 0.3333, 0.3333, 0.4932], ["Si", 0.5, 0.6667, 0.4932], ["Si", 0.5, 0.1667, 0.4932], ["Si", 0.6667, 0.5, 0.4932], ["Si", 0.8333, 0.8333, 0.4932], ["Si", 0.6667, 1.0, 0.4932], ["Si", 0.8333, 0.3333, 0.4932], ["Si", 0.0, 0.6667, 0.4932], ["Si", 0.0, 0.1667, 0.4932], ["C", 0.1667, 0.6667, 0.4793], ["C", 0.3333, 0.0, 0.4793], ["C", 0.1667, 0.1667, 0.4793], ["C", 0.3333, 0.5, 0.4793], ["C", 0.5, 0.8333, 0.4793], ["C", 0.5, 0.3333, 0.4793], ["C", 0.6667, 0.6667, 0.4793], ["C", 0.8333, 0.0, 0.4793], ["C", 0.6667, 0.1667, 0.4793], ["C", 0.8333, 0.5, 0.4793], ["C", 0.0, 0.8333, 0.4793], ["C", 0.0, 0.3333, 0.4793], ["Si", 0.1667, 0.6667, 0.4376], ["Si", 0.3333, 0.0, 0.4376], ["Si", 0.1667, 0.1667, 0.4376], ["Si", 0.3333, 0.5, 0.4376], ["Si", 0.5, 0.8333, 0.4376], ["Si", 0.5, 0.3333, 0.4376], ["Si", 0.6667, 0.6667, 0.4376], ["Si", 0.8333, 0.0, 0.4376], ["Si", 0.6667, 0.1667, 0.4376], ["Si", 0.8333, 0.5, 0.4376], ["Si", 0.0, 0.8333, 0.4376], ["Si", 0.0, 0.3333, 0.4376], ["C", 1.0, 0.5, 0.4239], ["C", 0.1667, 0.8333, 0.4239], ["C", 0.0, 0.0, 0.4239], ["C", 0.1667, 0.3333, 0.4239], ["C", 0.3333, 0.6667, 0.4239], ["C", 0.3333, 0.1667, 0.4239], ["C", 0.5, 0.5, 0.4239], ["C", 0.6667, 0.8333, 0.4239], ["C", 0.5, 1.0, 0.4239], ["C", 0.6667, 0.3333, 0.4239], ["C", 0.8333, 0.6667, 0.4239], ["C", 0.8333, 0.1667, 0.4239], ["Si", 1.0, 0.5, 0.3821], ["Si", 0.1667, 0.8333, 0.3821], ["Si", 0.0, 0.0, 0.3821], ["Si", 0.1667, 0.3333, 0.3821], ["Si", 0.3333, 0.6667, 0.3821], ["Si", 0.3333, 0.1667, 0.3821], ["Si", 0.5, 0.5, 0.3821], ["Si", 0.6667, 0.8333, 0.3821], ["Si", 0.5, 1.0, 0.3821], ["Si", 0.6667, 0.3333, 0.3821], ["Si", 0.8333, 0.6667, 0.3821], ["Si", 0.8333, 0.1667, 0.3821], ["C", 0.1667, 0.6667, 0.3682], ["C", 0.3333, 0.0, 0.3682], ["C", 0.1667, 0.1667, 0.3682], ["C", 0.3333, 0.5, 0.3682], ["C", 0.5, 0.8333, 0.3682], ["C", 0.5, 0.3333, 0.3682], ["C", 0.6667, 0.6667, 0.3682], ["C", 0.8333, 0.0, 0.3682], ["C", 0.6667, 0.1667, 0.3682], ["C", 0.8333, 0.5, 0.3682], ["C", 0.0, 0.8333, 0.3682], ["C", 0.0, 0.3333, 0.3682], ["H", 0.1667, 0.6667, 0.3446], ["H", 0.3333, 0.0, 0.3446], ["H", 0.1667, 0.1667, 0.3446], ["H", 0.3333, 0.5, 0.3446], ["H", 0.5, 0.8333, 0.3446], ["H", 0.5, 0.3333, 0.3446], ["H", 0.6667, 0.6667, 0.3446], ["H", 0.8333, 0.0, 0.3446], ["H", 0.6667, 0.1667, 0.3446], ["H", 0.8333, 0.5, 0.3446], ["H", 0.0, 0.8333, 0.3446], ["H", 0.0, 0.3333, 0.3446], ["Si", 0.9941, 0.4959, 0.9992], ["Si", 0.1644, 0.8305, 0.0072], ["Si", 0.9939, 0.9948, 0.0013], ["Si", 0.1629, 0.3322, 0.0006], ["Si", 0.3354, 0.6612, 0.9995], ["Si", 0.3321, 0.1642, 0.9988], ["Si", 0.497, 0.496, 0.9992], ["Si", 0.6686, 0.8353, 0.9988], ["Si", 0.4997, 0.9968, 0.9997], ["Si", 0.6666, 0.3341, 0.9993], ["Si", 0.8297, 0.6605, 0.9998], ["Si", 0.8282, 0.1686, 0.001], ["C", 0.166, 0.6635, 0.0127], ["C", 0.3323, 0.9984, 0.0135], ["C", 0.1645, 0.163, 0.0125], ["C", 0.3311, 0.4961, 0.0145], ["C", 0.4995, 0.8308, 0.0133], ["C", 0.4973, 0.3296, 0.0132], ["C", 0.6649, 0.6658, 0.0129], ["C", 0.8322, 0.0013, 0.0143], ["C", 0.661, 0.1647, 0.0145], ["C", 0.8319, 0.4979, 0.0146], ["C", 0.9976, 0.8302, 0.0146], ["C", 0.998, 0.3329, 0.0145], ["Si", 0.1664, 0.6653, 0.0558], ["Si", 0.334, 0.0006, 0.056], ["Si", 0.1665, 0.1666, 0.055], ["Si", 0.3335, 0.4995, 0.0555], ["Si", 0.5008, 0.8327, 0.055], ["Si", 0.4995, 0.3327, 0.0549], ["Si", 0.6657, 0.6661, 0.0547], ["Si", 0.8329, 0.0005, 0.0555], ["Si", 0.6657, 0.1664, 0.0555], ["Si", 0.8324, 0.4988, 0.0554], ["Si", 0.999, 0.8325, 0.0564], ["Si", 0.9992, 0.3332, 0.0555], ["C", 0.1667, 0.5, 0.0693], ["C", 0.3333, 0.8333, 0.0693], ["C", 0.1667, 1.0, 0.0693], ["C", 0.3333, 0.3333, 0.0693], ["C", 0.5, 0.6667, 0.0693], ["C", 0.5, 0.1667, 0.0693], ["C", 0.6667, 0.5, 0.0693], ["C", 0.8333, 0.8333, 0.0693], ["C", 0.6667, 1.0, 0.0693], ["C", 0.8333, 0.3333, 0.0693], ["C", 0.0, 0.6667, 0.0693], ["C", 0.0, 0.1667, 0.0693], ["Si", 0.1667, 0.5, 0.111], ["Si", 0.3333, 0.8333, 0.111], ["Si", 0.1667, 1.0, 0.111], ["Si", 0.3333, 0.3333, 0.111], ["Si", 0.5, 0.6667, 0.111], ["Si", 0.5, 0.1667, 0.111], ["Si", 0.6667, 0.5, 0.111], ["Si", 0.8333, 0.8333, 0.111], ["Si", 0.6667, 1.0, 0.111], ["Si", 0.8333, 0.3333, 0.111], ["Si", 0.0, 0.6667, 0.111], ["Si", 0.0, 0.1667, 0.111], ["C", 0.1667, 0.6667, 0.1249], ["C", 0.3333, 0.0, 0.1249], ["C", 0.1667, 0.1667, 0.1249], ["C", 0.3333, 0.5, 0.1249], ["C", 0.5, 0.8333, 0.1249], ["C", 0.5, 0.3333, 0.1249], ["C", 0.6667, 0.6667, 0.1249], ["C", 0.8333, 0.0, 0.1249], ["C", 0.6667, 0.1667, 0.1249], ["C", 0.8333, 0.5, 0.1249], ["C", 0.0, 0.8333, 0.1249], ["C", 0.0, 0.3333, 0.1249], ["Si", 0.1667, 0.6667, 0.1665], ["Si", 0.3333, 0.0, 0.1665], ["Si", 0.1667, 0.1667, 0.1665], ["Si", 0.3333, 0.5, 0.1665], ["Si", 0.5, 0.8333, 0.1665], ["Si", 0.5, 0.3333, 0.1665], ["Si", 0.6667, 0.6667, 0.1665], ["Si", 0.8333, 0.0, 0.1665], ["Si", 0.6667, 0.1667, 0.1665], ["Si", 0.8333, 0.5, 0.1665], ["Si", 0.0, 0.8333, 0.1665], ["Si", 0.0, 0.3333, 0.1665], ["C", 1.0, 0.5, 0.1803], ["C", 0.1667, 0.8333, 0.1803], ["C", 0.0, 0.0, 0.1803], ["C", 0.1667, 0.3333, 0.1803], ["C", 0.3333, 0.6667, 0.1803], ["C", 0.3333, 0.1667, 0.1803], ["C", 0.5, 0.5, 0.1803], ["C", 0.6667, 0.8333, 0.1803], ["C", 0.5, 1.0, 0.1803], ["C", 0.6667, 0.3333, 0.1803], ["C", 0.8333, 0.6667, 0.1803], ["C", 0.8333, 0.1667, 0.1803], ["Si", 1.0, 0.5, 0.222], ["Si", 0.1667, 0.8333, 0.222], ["Si", 0.0, 0.0, 0.222], ["Si", 0.1667, 0.3333, 0.222], ["Si", 0.3333, 0.6667, 0.222], ["Si", 0.3333, 0.1667, 0.222], ["Si", 0.5, 0.5, 0.222], ["Si", 0.6667, 0.8333, 0.222], ["Si", 0.5, 1.0, 0.222], ["Si", 0.6667, 0.3333, 0.222], ["Si", 0.8333, 0.6667, 0.222], ["Si", 0.8333, 0.1667, 0.222], ["C", 0.1667, 0.6667, 0.2359], ["C", 0.3333, 0.0, 0.2359], ["C", 0.1667, 0.1667, 0.2359], ["C", 0.3333, 0.5, 0.2359], ["C", 0.5, 0.8333, 0.2359], ["C", 0.5, 0.3333, 0.2359], ["C", 0.6667, 0.6667, 0.2359], ["C", 0.8333, 0.0, 0.2359], ["C", 0.6667, 0.1667, 0.2359], ["C", 0.8333, 0.5, 0.2359], ["C", 0.0, 0.8333, 0.2359], ["C", 0.0, 0.3333, 0.2359], ["H", 0.1667, 0.6667, 0.2595], ["H", 0.3333, 0.0, 0.2595], ["H", 0.1667, 0.1667, 0.2595], ["H", 0.3333, 0.5, 0.2595], ["H", 0.5, 0.8333, 0.2595], ["H", 0.5, 0.3333, 0.2595], ["H", 0.6667, 0.6667, 0.2595], ["H", 0.8333, 0.0, 0.2595], ["H", 0.6667, 0.1667, 0.2595], ["H", 0.8333, 0.5, 0.2595], ["H", 0.0, 0.8333, 0.2595], ["H", 0.0, 0.3333, 0.2595], ["O", 0.2788, 0.6154, 0.8599], ["Sc", 0.6447, 0.0551, 0.7299], ["Sc", 0.9486, 0.3668, 0.8734], ["Sc", 0.5882, 0.1861, 0.8205], ["Sc", 0.5639, 0.3347, 0.8777], ["O", 0.518, 0.0101, 0.6396], ["O", 0.6809, 0.885, 0.763], ["N", 0.1466, 0.4575, 0.9053], ["O", 0.8373, 0.8438, 0.9177], ["O", 0.3576, 0.3439, 0.7718], ["O", 0.2005, 0.3538, 0.6401], ["P", 0.6077, 0.7394, 0.7454], ["O", 0.45, 0.9344, 0.7483], ["O", 0.0119, 0.6866, 0.9114], ["Sc", 0.0336, 0.2316, 0.7378], ["P", 0.1628, 0.8079, 0.9024], ["P", 0.6791, 0.0241, 0.8782], ["O", 0.8935, 0.8502, 0.7128], ["O", 0.8179, 0.1847, 0.9659], ["Sc", 0.6567, 0.8824, 0.8093], ["O", 0.466, 0.2262, 0.8422], ["N", 0.4362, 0.6364, 0.9072], ["O", 0.6698, 0.5084, 0.6847], ["N", 0.8628, 0.1406, 0.8755], ["N", 0.863, 0.5041, 0.7482], ["P", 0.05, 0.9474, 0.7232], ["N", 0.0083, 0.5302, 0.6424], ["O", 0.3431, 0.6514, 0.964], ["N", 0.885, 0.057, 0.8202], ["O", 0.0185, 0.6861, 0.6871], ["N", 0.3594, 0.638, 0.6419], ["Sc", 0.3314, 0.4983, 0.8348], ["N", 0.5109, 0.4987, 0.8573], ["P", 0.6225, 0.5885, 0.8314], ["N", 0.7913, 0.6715, 0.8472], ["N", 0.9965, 0.0307, 0.6413], ["O", 0.9947, 0.1566, 0.6916], ["O", 0.6778, 0.5176, 0.9064], ["O", 0.5747, 0.7832, 0.7148], ["O", 0.6638, 0.8815, 0.6417], ["P", 0.3286, 0.1267, 0.9276], ["O", 0.2483, 0.2121, 0.9174], ["Sc", 0.3219, 0.035, 0.6684], ["P", 0.0317, 0.2158, 0.8133], ["P", 0.3966, 0.9302, 0.7798], ["N", 0.5592, 0.667, 0.8127], ["O", 0.295, 0.8603, 0.6945], ["N", 0.6215, 0.9941, 0.9101], ["O", 0.9653, 0.9557, 0.9657], ["Sc", 0.9891, 0.3269, 0.9392], ["N", 0.1988, 0.9578, 0.9207], ["O", 0.0761, 0.8881, 0.7968], ["Sc", 0.8326, 0.5275, 0.9344], ["Sc", 0.331, 0.4628, 0.9377], ["O", 0.8466, 0.2383, 0.7396], ["O", 0.6749, 0.491, 0.8113], ["O", 0.4958, 0.9941, 0.9638], ["P", 0.042, 0.0716, 0.6728], ["O", 0.9238, 0.0891, 0.9302], ["O", 0.3297, 0.4726, 0.6867], ["O", 0.2626, 0.4957, 0.7945], ["O", 0.6296, 0.2381, 0.7356], ["P", 0.2809, 0.6137, 0.8943], ["Sc", 0.6456, 0.1709, 0.9364], ["P", 0.8106, 0.5318, 0.8335], ["Sc", 0.0532, 0.0293, 0.9068], ["O", 0.2166, 0.4248, 0.7404], ["N", 0.1645, 0.8294, 0.6414], ["O", 0.6957, 0.6634, 0.7469], ["O", 0.6773, 0.3433, 0.9638], ["O", 0.1563, 0.3359, 0.9647], ["N", 0.0873, 0.0704, 0.7463], ["O", 0.1505, 0.8414, 0.8693], ["Sc", 0.8079, 0.6182, 0.7183], ["O", 0.4698, 0.2528, 0.6807], ["O", 0.2606, 0.7851, 0.7851], ["N", 0.0995, 0.8292, 0.7344], ["N", 0.4797, 0.4634, 0.6432], ["O", 0.3278, 0.1445, 0.9628], ["O", 0.9899, 0.4911, 0.9634], ["P", 0.5637, 0.3913, 0.6641], ["O", 0.9598, 0.6164, 0.8178], ["O", 0.3141, 0.145, 0.6363], ["N", 0.2835, 0.7607, 0.9071], ["N", 0.4811, 0.1885, 0.914], ["P", 0.3259, 0.4662, 0.767], ["N", 0.4446, 0.6216, 0.7541], ["Sc", 0.0498, 0.7037, 0.7759], ["O", 0.8322, 0.3351, 0.9132], ["P", 0.773, 0.3324, 0.7534], ["O", 0.1672, 0.1999, 0.8182], ["O", 0.8392, 0.6598, 0.9649], ["O", 0.0516, 0.3342, 0.8357], ["P", 0.8348, 0.9335, 0.9444], ["O", 0.4827, 0.4827, 0.9639], ["P", 0.868, 0.0201, 0.8548], ["Sc", 0.4754, 0.8242, 0.9353], ["O", 0.6093, 0.0772, 0.8559], ["N", 0.1368, 0.0184, 0.6905], ["O", 0.6515, 0.3585, 0.6399], ["P", 0.0256, 0.6791, 0.6513], ["O", 0.167, 0.6367, 0.7243], ["N", 0.6841, 0.8605, 0.9609], ["O", 0.7402, 0.2837, 0.7858], ["O", 0.9897, 0.9853, 0.8637], ["P", 0.6598, 0.017, 0.6532], ["Sc", 0.3503, 0.6269, 0.7147], ["P", 0.3415, 0.4913, 0.6537], ["O", 0.5174, 0.9554, 0.8022], ["P", 0.156, 0.759, 0.7103], ["O", 0.0189, 0.2486, 0.7817], ["Sc", 0.0196, 0.8321, 0.8376], ["Sc", 0.6447, 0.6679, 0.8912], ["N", 0.7012, 0.8907, 0.8609], ["Sc", 0.2202, 0.1148, 0.783], ["O", 0.6521, 0.0324, 0.6854], ["O", 0.8813, 0.6836, 0.6414], ["O", 0.3817, 0.0649, 0.7857], ["O", 0.7946, 0.1506, 0.6399], ["N", 0.7815, 0.398, 0.8525]]}, "definitions": "The barrier for holes is the channel's valence edge less the insulator's, and that for electrons is the insulator's conduction edge less the channel's. By our own rule, the glass's valence edge passes over one filled level for every 20 anions, which in oxides usually puts it 0.2 to 0.7 eV under the highest, and with nitrogen can put it further. Its conduction edge passes over up to as many empty levels that are spread over fewer than ten atoms.", "notes_on_the_results": {"known_limit": "Against 12 measured cases on GaN and SiC, ten of this method's conduction edges were within about 0.8 eV, as often high as low. MgO's was about 3 eV too low, and that of an oxide of Al and Ti 1.5 eV too high. So a change in the barrier for electrons between insulators was no better than predicting none. "}, "run_times": ["r²SCAN and HSE06 on the channel's crystal (8 atoms): 8 s on 16 vCPUs (Intel Xeon).", "melt, quench and vibrations of the glass with PET-MAD, 6 runs (115 atoms): 2,564 to 2,860 s each on 4 vCPUs (AMD EPYC).", "r²SCAN relaxation of the glass in the DFT code, 6 runs (115 atoms): 207 to 854 s each on 16 vCPUs (AMD EPYC, Intel Xeon).", "levels of the glass in the DFT code, once with HSE06 and twice with dielectric-dependent PBE0, 6 runs (115 atoms): 261 to 494 s each on 16 vCPUs (AMD EPYC).", "melt and quench of the insulator on the channel with PET-MAD, 10 runs (288 atoms): 838 to 5,578 s each on 16 vCPUs (AMD EPYC, Intel Xeon).", "r²SCAN relaxation of the stack in the DFT code, 10 runs (384 atoms): 232 to 477 s each on 16 vCPUs (AMD EPYC, Intel Xeon)."]}